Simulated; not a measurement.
{"formula": "PtSb2", "space_group": "Pa-3", "property": "the elastic constants, and the bulk, shear and Young's moduli", "method": {"name": "small strains, starting from the crystal as relaxed in rVV10", "program": "VASP 6.6.1", "run_in": "rVV10", "as_run": ["VASP strained the relaxed crystal, in rVV10."], "in_general": "The cell is strained slightly along each independent direction, its atoms are relaxed, and the elastic constants are read from the stresses, in the ground state's own method and magnetic order. The moduli are Hill's means for a dense polycrystal at 0 K. They say how a perfect crystal gives at first, and nothing of when it yields or breaks. Our DFT code, VASP or ABINIT gives the forces and stresses, and our own scripts fit the constants to them. Outside our DFT code they also relax the atoms, and they correct VASP's stress for its cutoff."}, "notes": ["VASP strained the relaxed crystal, in rVV10."], "values": {"bulk_modulus_in_GPa": 95, "shear_modulus_in_GPa": 50, "Young's_modulus_in_GPa": 128}, "structure": {"cell": {"a": 6.639}, "sites": [["Pt", "4a", 0, 0, 0], ["Sb", "8c", 0.3752, 0.3752, 0.3752]], "relaxed_in": "rVV10", "starting_structure": "a measured one from the Crystallography Open Database"}, "notes_on_the_results": {"notes": ["Elastic constants in GPa (atoms relaxed under strains of about 2%): C₁₁ = 191, C₁₂ = 46.7, C₄₄ = 39.5.", "A polycrystal, by Hill's mean: bulk modulus 94.9 GPa, shear modulus 50.4 GPa, Young's modulus 128 GPa, Poisson's ratio 0.27."]}, "run_times": {"this_calculation": ["The learned potential PET-OMat, finite-difference Hessian to precondition DFT's relaxation, 2 runs (12 atoms): 7 s each on 4 vCPUs (AMD EPYC).", "VASP, rVV10 relaxation in a fixed cell for the elastic constants, 2 runs (12 atoms, 9×9×9 k-mesh, 3 steps): 51 to 53 min each on 16 vCPUs (AMD EPYC).", "Together these used 28 vCPU-hours."]}}